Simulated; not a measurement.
{"formula": "Cu4Ga3", "space_group": "R-3", "property": "orbital make-up of the electronic states", "method": {"name": "r²SCAN, with Löwdin's projections of the states", "program": "our DFT code", "known_error": "In our tests on 61 crystals, our DFT code and VASP agreed within 0.05 eV on a centre and 1 point on a share nine times in ten, but another choice of orbitals often changes a share by 10 to 60% of itself, and typically moves a centre by 0.1 eV, or by 0.3 for an early metal's d and 0.7 for a metal's p."}, "notes": ["Our DFT code projects the states on free atoms' orbitals, made orthogonal by Löwdin's method, and our own script averages over energy, so counts and shares are approximate.", "A shell's centre is the mean energy of the middle 80% of its filled states, over all its element's atoms, and its marks are the means around their 10% and 90% points. Its count includes its share of the bonds, so a formally empty shell has one too.", "Energies are from the Fermi level, and states are counted down to −12 eV, or −17 for Ga 4s and Ga 4p. A shell may have gaps between its marks, so its centre is a mean and needn't be a level. Weight in a distant band can pull a mark far out, and the centre too.", "Densities of states are of both spins, and are converged to about 5%, except beside narrow peaks and in dips. Those at the Fermi level are averaged over about 0.1 eV, so beside a steep edge they take in its tail.", "The rest of the states lies in shells that aren't named, such as most elements' outer s, or in no orbital, as between the atoms. Most metals' empty p shells aren't projected on, so their neighbours' counts and shares take in part of that weight."], "values": {"filled_shells": {"Cu 3d": {"electrons_per_atom": 9.7, "centre_eV": -3.98, "lower_mark_eV": -5.2, "upper_mark_eV": -2.9}, "Ga 4s": {"electrons_per_atom": 1.2, "centre_eV": -7.34, "lower_mark_eV": -10.8, "upper_mark_eV": -1.5}, "Ga 4p": {"electrons_per_atom": 2.6, "centre_eV": -4.59, "lower_mark_eV": -9.1, "upper_mark_eV": -1.0}}, "states_at_the_fermi_level_per_eV_per_atom": 0.26, "mean_states_per_eV_per_atom_in_ranges_from_the_fermi_level": {"−1.5 to 0 eV": 0.24, "−0.3 to 0 eV": 0.25, "0 to 0.3 eV": 0.26, "0 to 1.5 eV": 0.29}, "shares_at_the_fermi_level_percent": {"Ga 4p": 41, "Ga 4s": 26, "Cu 3d": 20, "the rest": 13}, "states_at_the_fermi_level_per_eV_per_atom_of_its_element": {"Cu 3d": 0.094, "Ga 4s": 0.16, "Ga 4p": 0.25}}, "structure": {"cell": {"a": 11.054, "c": 5.168}, "sites": [["Cu", "3a", 0, 0, 0], ["Cu", "3b", 0, 0, 0.5], ["Cu", "18f", 0.0528, 0.2534, 0.2013], ["Ga", "18f", 0.0494, 0.2299, 0.7066]], "relaxed_in": "r²SCAN", "starting_structure": "a calculated one from the Alexandria database"}, "ground_state": {"method": "r²SCAN", "program": "our DFT code", "energy_above_hull_meV_per_atom": 104, "magnetic_order": "none"}, "notes_on_the_results": {"notes": ["Within 1.5 eV of the Fermi level the density of states, per eV and atom and averaged over about 0.1 eV, is highest (0.34) at +0.95 eV. Within 1.5 eV of the Fermi level it is lowest (0.19) at −0.60 eV."]}, "run_times": {"this_property": ["Our DFT code, r²SCAN single point with density of states (14 atoms, 8×8×8 k-mesh, 15×15×15 k-mesh for the density of states): 1.7 min on 16 vCPUs (Intel Xeon)."]}}